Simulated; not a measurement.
{"formula": "TlMgSbI6", "space_group": "P312", "property": "Bader charges", "method": {"name": "r²SCAN+rVV10, with Bader's analysis of the density", "program": "our DFT code", "known_error": "In our tests on over 100 crystals, our DFT code's and VASP's mean charges of an element differed by 0.01 e in the median, and by about 0.3 e at most, in perchlorates, where our DFT code's match a calculation with all the electrons."}, "notes": ["A Bader charge is not an oxidation state: in a salt it's usually smaller, and in an alloy it also counts how the atoms share the space.", "Our own script averages the atoms' charges, and gives any maximum of the density on a bond between two like atoms of a non-metal or metalloid to those atoms.", "The values leave out spin–orbit coupling.", "The remaining notes are on the crystal's structure and ground state.", "Without spin–orbit coupling, the gap in r²SCAN+rVV10 of a halide of Tl or Pb is typically about 10% too narrow.", "With spin–orbit coupling a gap in r²SCAN+rVV10 is usually too narrow, so it needn't be nearer the real one than the gap without."], "values": {"mean_charges_e": {"Tl": 0.62, "Mg": 1.68, "Sb": 1.07, "I": -0.56}, "mean_basin_volumes_Å3": {"Tl": 33.1, "Mg": 6.6, "Sb": 23.2, "I": 50.5}}, "structure": {"cell": {"a": 7.609, "c": 7.414}, "sites": [["Tl", "1a", 0, 0, 0], ["Mg", "1d", "1/3", "2/3", 0.5], ["Sb", "1f", "2/3", "1/3", 0.5], ["I", "6l", 0.0106, 0.3714, 0.733]], "relaxed_in": "r²SCAN+rVV10", "starting_structure": "a calculated one from the Alexandria database"}, "ground_state": {"method": "r²SCAN+rVV10", "program": "our DFT code", "energy_above_hull_meV_per_atom": 42, "magnetic_order": "none"}, "run_times": {"this_property": ["Our DFT code, r²SCAN+rVV10 single point with Bader charges (9 atoms, 5×5×5 k-mesh): 30 s on 4 vCPUs (Intel Xeon)."]}}